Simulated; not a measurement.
{"formula": "AgInO2", "space_group": "R-3m", "property": "the gap and the moments in a hybrid functional", "method": {"name": "a hybrid functional, starting from the crystal as relaxed in r²SCAN", "program": "dft", "settings": {"hybrid": "B3LYP"}, "run_in": "B3LYP", "as_run": ["The DFT code calculated the crystal as relaxed in r²SCAN, with no atom moved, in B3LYP, which has 20% exact exchange at every range, with parameters fitted to molecules."], "in_general": "Bands and any moments are made self-consistent in the hybrid from the ground state's magnetic order, with atoms held and without spin–orbit coupling. The less a crystal screens, the more exact exchange it needs. In our tests against 125 nonmagnetic solids' measured gaps, HSE06 was mostly nearer where PBE0 gave under 5 eV, which averaged 0.5 too wide. PBE0 was nearer above. Beyond 6.5 eV both fell short. The DFT code gives the levels and the moments, and our own scripts find the band edges among them."}, "notes": ["The DFT code calculated the crystal as relaxed in r²SCAN, with no atom moved, in B3LYP, which has 20% exact exchange at every range, with parameters fitted to molecules."], "values": {"band_gap_by_B3LYP_in_eV": 2.01}, "structure": {"cell": {"a": 3.284, "c": 18.951}, "sites": [["Ag", "3a", 0, 0, 0], ["In", "3b", 0, 0, 0.5], ["O", "6c", 0, 0, 0.11]], "relaxed_in": "r²SCAN", "starting_structure": "a measured one from the Crystallography Open Database"}, "notes_on_the_results": {"notes": ["Band gap (B3LYP): 2.01 eV, indirect, from a point near k = (0.16, 0.42, 1) to Γ. The least direct gap is 2.87 eV, at Γ. r²SCAN's own gap is 0.73 eV, and its least direct gap is 1.51 eV. Here k is in the reciprocal axes of the conventional cell."]}, "run_times": {"this_calculation": ["B3LYP single point (4 atoms, 256 k-points): 7 s on 16 vCPUs (AMD EPYC).", "B3LYP single point with band energies (4 atoms, 256 k-points, bands at 3 k-points): 10 s on 16 vCPUs (AMD EPYC).", "Together these used 4.5 vCPU-minutes."]}}